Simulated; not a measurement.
{"formula": "PdTe2O5", "space_group": "C2/c", "property": "effective masses", "method": {"name": "r²SCAN+rVV10 without spin–orbit coupling or phonons, as the bare bands' conductivity masses, averaged over each edge's carriers at 300 K", "program": "The DFT code and BoltzTraP2 26.3.1"}, "notes": ["A carrier's mass is the harmonic mean over directions.", "The distance to the next band is the least at one k-point, among the states within 0.1 eV of the edge.", "Spin–orbit coupling on its heavy atoms can change the masses markedly.", "Values are capped at 50 mₑ. A heavier mass is only rough, and the interpolation's noise can make it far too light.", "Coordinates of k are in the reciprocal axes of the conventional cell."], "caution": "Some of these results are doubtful; see the notes after them.", "values": {"electron_mass_mₑ": 2.6, "electron_masses_by_direction_mₑ": {"along b": 1.3, "along c": 2.9, "normal to the bc plane": "over 50"}, "electron_density_of_states_mass_mₑ": 6.8, "effective_density_of_conduction_states_at_300_K_per_cm3": 4.4e+20, "conduction_bottom_at": "zone-boundary point k = (0.5, 0.5, 0)", "distance_to_the_next_conduction_band_eV": 0.57, "hole_mass_mₑ": 3.8, "hole_masses_by_direction_mₑ": {"along c": 1.9, "along b": 3.9, "normal to the bc plane": "over 50"}, "hole_density_of_states_mass_mₑ": 6.7, "effective_density_of_valence_states_at_300_K_per_cm3": 4.4e+20, "valence_top_at": "zone-boundary point k = (0.5, 0.5, 0)", "distance_to_the_next_valence_band_eV": 0.19}, "structure": {"cell": {"a": 12.422, "b": 5.406, "c": 7.456, "beta": 111.59}, "sites": [["Pd", "4a", 0, 0, 0], ["Te", "8f", 0.1546, 0.4616, 0.3411], ["O", "4e", 0, 0.5896, 0.25], ["O", "8f", 0.1307, 0.2402, 0.1363], ["O", "8f", 0.1368, 0.2312, 0.5223]], "relaxed_in": "r²SCAN+rVV10", "starting_structure": "a calculated one from the Open Quantum Materials Database"}, "ground_state": {"method": "r²SCAN+rVV10", "program": "dft", "energy_above_hull_meV_per_atom": 72, "magnetic_order": "none"}, "notes_on_the_results": {"notes": ["Electrons, whose edge lies at the zone-boundary point k = (0.5, 0.5, 0): 1.27 mₑ along b, 2.92 along c and 52 normal to the bc plane, with a harmonic mean of 2.61. Their density-of-states mass, with all bands and valleys, is 6.78 mₑ. At the edge's own wavevector, the next band lies 1.00 eV higher. Among the states within 0.1 eV of the edge, that vertical distance falls to about 0.57 eV.", "Holes, whose edge lies at the zone-boundary point k = (0.5, 0.5, 0): 1.89 mₑ along c, 3.87 along b and 130 normal to the bc plane, with a harmonic mean of 3.77. Their density-of-states mass, with all bands and valleys, is 6.73 mₑ. At the edge's own wavevector, the next band lies 0.33 eV lower. Among the states within 0.1 eV of the edge, that vertical distance falls to about 0.19 eV.", "The gap of these bands, 1.05 eV, is well under HSE06's with spin–orbit coupling, 2.57, so their edges may be other states than the real ones, or have other shapes.", "The remaining notes are on the crystal's structure and ground state.", "In our tests on compounds of Rh, Ir, Pd, Pt or Au with oxygen or a halogen, so narrow a gap in r²SCAN+rVV10 was typically 45 to 65% narrower than HSE06's, which may itself be too wide."], "on_the_method": {"known_error": "We have no test on bands as narrow as its holes', whose masses depend strongly on the functional, and whose real carriers often hop as small polarons."}}, "run_times": {"this_property": ["r²SCAN+rVV10 single point with band energies, 5 runs (16 atoms, 36 k-points): from 8 s (bands at 72 k-points) to 20 s (bands at 320 k-points) on 16 vCPUs (AMD EPYC), summing to 72 s.", "BoltzTraP2, band interpolation and Boltzmann transport (16 atoms, 6 bands, 589 irreducible k-points): 11 s on 4 vCPUs (AMD EPYC).", "Together these used 20 vCPU-minutes."]}}